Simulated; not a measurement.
{"formula": "YOF", "space_group": "R-3m", "property": "a dopant's or impurity's charge states, levels and formation energy", "of": {"defect": "Na on Y's site"}, "series": ["Guests on Y's site in YOF (R-3m)", "Na on Y's site in different crystals"], "results": {"r²SCAN": {"method": {"name": "r²SCAN supercell at one k-point, searched from several starting structures in PBEsol, corrected for its size, and set against HSE06's band edges, with the energies of the states that are stable or nearly so from a larger supercell of 132 atoms", "program": "VASP 6.6.1 for the supercells and the alignment of the band edges, and our DFT code for the host's permittivities, gap in HSE06 and competing phases, with our own scripts for the search, the relaxations and the size correction", "known_error": "As it's run here, against 16 measured levels of s and p elements on a site (12 in Si or Ge), this method was 0.09 eV off on average, or 7% of the gap (34% at worst), where guessing mid-gap is 31% off. That passed our mark. It gave no value for 2 more. The tests of the method as it's run here weren't blind: the calculation, and our rules for which values count, were refined after results on those cases had been seen, though nothing was fitted to them. Formation energies were checked only for 8 interstitial 3d metals in Si, and were 0.43 eV (16%) from measured ones on average, and mostly too low.", "formation_energies": "They are VASP's, all raised by 0.01 eV, which is our DFT code's difference from it on single points at a charge of −2, each with its own elements. That is because VASP's PAW files here are lighter. At a charge of +2 the shifted energy still lies about 0.13 eV above our DFT code's."}, "values": {"host_band_gap_in_HSE06_eV": 6.64, "stable_charges": [1, 0, -1, -2], "further_charges_may_be_stable": true, "transition_levels": [{"charges": "+1/0", "above_valence_band_eV": 1.42, "below_conduction_band_eV": 5.22}, {"charges": "0/-1", "above_valence_band_eV": 1.6, "below_conduction_band_eV": 5.04}, {"charges": "-1/-2", "above_valence_band_eV": 1.71, "below_conduction_band_eV": 4.93}], "formation_energy_with_fermi_level_at_valence_band_top_eV": {"+1": 2.25, "0": 3.67, "-1": 5.26, "-2": 6.97}, "formation_energy_with_fermi_level_in_mid_gap_eV": 0.33, "growth_for_these_energies": {"favours_the_defect": "most", "chemical_potentials_from_elements_at_0_K_eV": {"Na": -2.4, "Y": -8.04}, "in_equilibrium_with": ["O₂ gas at 1000 K and 1 bar", "solid NaF from the Materials Project"]}, "unpaired_electrons": {"+1": 1, "0": 0, "-1": 1, "-2": 0}, "capture_of_a_carrier": {"charge_before": -1, "captures": "electron", "zero_phonon_line_eV": 4.93, "relaxation_energy_eV": 1.17, "mean_phonon_energy_meV": 47, "huang_rhys_factor": 24.8, "classical_barrier_to_nonradiative_capture_eV": 3.03, "emission_peak_if_radiative_eV": 3.76, "emission_width_at_300_K_eV": 0.65}}, "bader_charges": {"method": "Bader's partition of r²SCAN's density in our DFT code, on VASP's structures and spins, in units of e. They are usually much smaller than formal charges.", "by_the_cell's_charge": {"+2": {"guest": 0.89, "atom_that_it_replaces": 2.29, "nearest_neighbours": [{"element": "O", "count": 4, "mean_charge": -0.77, "in_the_perfect_crystal": -1.44}, {"element": "F", "count": 4, "mean_charge": -0.84, "in_the_perfect_crystal": -0.85}]}, "+1": {"guest": 0.89, "atom_that_it_replaces": 2.29, "nearest_neighbours": [{"element": "O", "count": 4, "mean_charge": -0.93, "in_the_perfect_crystal": -1.44}, {"element": "F", "count": 4, "mean_charge": -0.84, "in_the_perfect_crystal": -0.85}]}, "0": {"guest": 0.89, "atom_that_it_replaces": 2.29, "nearest_neighbours": [{"element": "O", "count": 4, "mean_charge": -1.1, "in_the_perfect_crystal": -1.44}, {"element": "F", "count": 4, "mean_charge": -0.85, "in_the_perfect_crystal": -0.85}]}, "−1": {"guest": 0.89, "atom_that_it_replaces": 2.29, "nearest_neighbours": [{"element": "O", "count": 4, "mean_charge": -1.27, "in_the_perfect_crystal": -1.44}, {"element": "F", "count": 4, "mean_charge": -0.85, "in_the_perfect_crystal": -0.85}]}, "−2": {"guest": 0.89, "atom_that_it_replaces": 2.29, "nearest_neighbours": [{"element": "O", "count": 4, "mean_charge": -1.43, "in_the_perfect_crystal": -1.44}, {"element": "F", "count": 4, "mean_charge": -0.85, "in_the_perfect_crystal": -0.85}]}}}, "second_code": {"method": "Our DFT code repeated the stable states in r²SCAN as single points on VASP's structures and spins, with its own PAW files and its own energies of the elements. It then searched each for a lower electronic state, with the spin free and the atoms held. The structures, the band edges, any change in a larger supercell and any hydrogen-like estimate are taken from the first calculation, so those aren't checked.", "levels_above_valence_band": {"(+1/0)": {"VASP_eV": 1.42, "dft_eV": 1.47, "difference_as_percent_of_the_gap": 0.8}, "(0/−1)": {"VASP_eV": 1.6, "dft_eV": 1.64, "difference_as_percent_of_the_gap": 0.7}, "(−1/−2)": {"VASP_eV": 1.71, "dft_eV": 1.7, "difference_as_percent_of_the_gap": -0.1}}, "formation_energy_from_the_elements_in_mid_gap": {"VASP_eV": 5.96, "dft_eV": 5.97, "difference_as_percent": 0.2}, "search_by_charge": {"+2": "It found no state more than 0.05 eV lower.", "+1": "It found no state more than 0.05 eV lower.", "0": "It found no state more than 0.05 eV lower.", "−1": "It found no state more than 0.05 eV lower.", "−2": "It found no state more than 0.05 eV lower."}}, "g0w0": {"method": "Our DFT code ran G₀W₀ from r²SCAN, without spin–orbit coupling, on the host's own cell, with a k-mesh of 8×8×4, and on the defect's closed shells, with the supercell's 66 sites and one k-point. A closed shell's quasiparticle gives the level with the atoms held, and our own code corrects that for the cell's size, taking its charge as a point. VASP's energy of the relaxation that follows is added where an electron leaves, and subtracted where one arrives. A level that takes several electrons at once is the mean of its steps. These levels weren't converged in the cell's size or checked against measurements, and a d or f level can depend strongly on the functional from which G₀W₀ starts.", "host's_gap_eV": 7.62, "levels": {"(+1/0)": {"r²SCAN's_level_as_percent_of_HSE06's_gap": 21, "no_value_in_G₀W₀": "Some of the charge went to a band."}, "(0/−1)": {"r²SCAN's_level_as_percent_of_HSE06's_gap": 24, "G₀W₀'s_level_above_its_valence_band_eV": 2.39, "as_percent_of_its_gap": 31, "steps": [{"from_charge": 0, "to_charge": -1, "G₀W₀'s_level_with_the_atoms_held_eV": 7.17, "r²SCAN's_relaxation_energy_eV": 4.76, "change_in_a_larger_supercell_eV": -0.03}]}, "(−1/−2)": {"r²SCAN's_level_as_percent_of_HSE06's_gap": 26, "G₀W₀'s_level_above_its_valence_band_eV": 1.74, "as_percent_of_its_gap": 23, "steps": [{"from_charge": -2, "to_charge": -1, "G₀W₀'s_level_with_the_atoms_held_eV": 0.91, "r²SCAN's_relaxation_energy_eV": 0.8, "change_in_a_larger_supercell_eV": 0.04}]}}}}, "HSE06": {"method": {"name": "HSE06 supercell at one k-point, with the atoms relaxed from where r²SCAN left them after a search in PBEsol, and also from where the other hybrid did, and corrected for its size, with r²SCAN's changes of energy in a larger supercell of 132 atoms", "program": "Our DFT code, after the semilocal runs in VASP 6.6.1, with our own scripts for the search, the relaxations and the size correction", "known_error": "As it's run here, against 18 measured levels of s and p elements on a site (13 in Si or Ge), this method was 0.08 eV off on average, or 9% of the gap (36% at worst), and mostly too high, where guessing mid-gap is 32% off. That passed our mark. The tests of the method as it's run here weren't blind: the calculation, and our rules for which values count, were refined after results on those cases had been seen, though nothing was fitted to them."}, "values": {"host_band_gap_eV": 6.64, "stable_charges": [1, 0, -2], "further_charges_may_be_stable": true, "transition_levels": [{"charges": "+1/0", "above_valence_band_eV": 1.53, "below_conduction_band_eV": 5.11}, {"charges": "0/-2", "above_valence_band_eV": 1.86, "below_conduction_band_eV": 4.78}]}}, "DD-RSH-CAM": {"method": {"name": "DD-RSH-CAM supercell at one k-point, with the atoms relaxed from where r²SCAN left them after a search in PBEsol, and also from where the other hybrid did, and corrected for its size, with r²SCAN's changes of energy in a larger supercell of 132 atoms", "program": "Our DFT code, after the semilocal runs in VASP 6.6.1, with our own scripts for the search, the relaxations and the size correction", "known_error": "As it's run here, against 16 measured levels of s and p elements on a site (13 in Si or Ge), this method was 0.10 eV off on average, or 10% of the gap (42% at worst), and mostly too high, where guessing mid-gap is 31% off. That passed our mark. It gave no value for 2 more. The tests of the method as it's run here weren't blind: the calculation, and our rules for which values count, were refined after results on those cases had been seen, though nothing was fitted to them."}, "values": {"host_band_gap_eV": 8.52, "stable_charges": [1, 0, -2], "further_charges_may_be_stable": true, "transition_levels": [{"charges": "+1/0", "above_valence_band_eV": 2.87, "below_conduction_band_eV": 5.65}, {"charges": "0/-2", "above_valence_band_eV": 3.12, "below_conduction_band_eV": 5.4}]}}}, "agreement": "The functionals r²SCAN, HSE06 and DD-RSH-CAM agree that this defect can turn positive (a donor level) or negative (an acceptor level), but not on its charges: in r²SCAN it is stable at a charge of +1, 0, −1 and −2; in HSE06 and DD-RSH-CAM at +1, 0 and −2. A level counts here however deep it is, and needn't dope the crystal. Further charges may be stable in each. Of the levels that can be compared, (+1/0) differs most: r²SCAN, HSE06 and DD-RSH-CAM put it 21%, 23% and 34% of the way up their gaps, and differ by 13% of the gap. These results aren't independent: the hybrids start from r²SCAN's structures and spins, or from each other's, and try no other charge, and r²SCAN takes HSE06's band edges.", "formation_energy_from_the_elements_in_mid_gap": {"about": "The guest comes from its element at 0 K, and any atom that it replaces returns to its own, so no compound limits their chemical potentials. The Fermi level is in the middle of HSE06's gap, and each method has its own lowest charge there. The elements have r²SCAN's structures and magnetic orders in each method, but for weak moments and moves worth under 0.05 eV, and any change that r²SCAN found in a larger supercell is added in each. Unless it's noted otherwise, the r²SCAN and rev-vdW-DF2 values are VASP's, shifted by our DFT code's difference from it on single points in r²SCAN. The HSE06 value comes from the same code and supercells as its levels, with no dispersion forces. The rev-vdW-DF2 value comes from single points in VASP on r²SCAN's structures and spins, at each charge within 0.5 eV of the lowest in r²SCAN. HSE06's and rev-vdW-DF2's formation energies haven't been checked against measurements. HSE06's value rests on elemental Y, and a hybrid is poorly suited to a metal with partly filled d bands.", "r²SCAN": {"program": "VASP, shifted towards our DFT code", "charge": -2, "energy_eV": 5.97}, "HSE06": {"program": "our DFT code", "charge": -2, "energy_eV": 6.07, "by_charge_with_fermi_level_at_valence_band_top_eV": {"+1": 7.45, "0": 8.99, "−2": 12.7}}, "rev-vdW-DF2": {"program": "VASP, shifted towards our DFT code", "charge": -2, "energy_eV": 5.59}, "agreement": {"on_the_sign": "they agree", "spread_eV": 0.48, "spread_as_percent_of_the_mean_size": 8}}, "explaining_quantities": {"about": "These are for the first supercell, and the charges that came out stable, except those whose energy is only an estimate. Each functional relaxes from the last one's structure, and stops once it's predicted to gain under 8 meV more (16 in r²SCAN, after its first step), so distances may be a few hundredths of an Å off its own minimum, or still the last one's. One k-point can split bonds that should be equal, by as much as 6% for a soft centre in a narrow gap, and so a splitting of that size doesn't show a real distortion. A guest's move off its site may be false too. Orbitals are Kohn–Sham ones at the supercell's one k-point, which misses the band edges, and count from that functional's own valence-band top with no correction for the cell's charge, so they aren't transition levels. The nearest atoms needn't all be bonded.", "host_band_edges_on_r²SCAN's_structure_with_the_mean_potentials_aligned": {"r²SCAN": {"valence_band_top_eV": 0.0, "conduction_band_bottom_eV": 5.5}, "HSE06": {"valence_band_top_eV": -0.74, "conduction_band_bottom_eV": 5.89}}, "host_static_permittivity_in_r²SCAN_principal_values": [11.8, 12.6, 12.6], "r²SCAN": {"moments_and_shares": "within VASP's atomic spheres", "nearest_atoms_of_the_replaced_atom_Å": {"O": [2.26, 2.26, 2.26, 2.27], "F": [2.42, 2.43, 2.43, 2.43]}, "by_charge": {"+2": {"is_settled": false, "nearest_atoms_Å": {"F": [2.09, 2.14, 2.44, 2.51], "O": [2.26, 2.3, 2.41, 2.43]}, "guest_off_its_site_Å": 0.62, "largest_move_of_a_host_atom_Å": 0.84, "the_cell's_moment_μB": 2, "moment_on_the_guest_μB": 0.0, "highest_filled_orbital": {"eV": 0.0, "percent_on_the_guest": 0}, "lowest_empty_orbital": {"eV": 0.41, "percent_on_the_guest": 0}}, "+1": {"nearest_atoms_Å": {"F": [2.16, 2.18, 2.53, 2.55], "O": [2.23, 2.32, 2.41, 2.45]}, "guest_off_its_site_Å": 0.49, "largest_move_of_a_host_atom_Å": 0.83, "the_cell's_moment_μB": 1, "moment_on_the_guest_μB": 0.0, "highest_filled_orbital": {"eV": 0.03, "percent_on_the_guest": 0}, "lowest_empty_orbital": {"eV": 1.0, "percent_on_the_guest": 0}}, "0": {"nearest_atoms_Å": {"F": [2.21, 2.22, 2.57, 2.58], "O": [2.21, 2.34, 2.42, 2.45]}, "guest_off_its_site_Å": 0.42, "largest_move_of_a_host_atom_Å": 0.75, "the_cell's_moment_μB": 0, "highest_filled_orbital": {"eV": 0.59, "percent_on_the_guest": 0}, "lowest_empty_orbital": {"eV": 4.61, "percent_on_the_guest": 0}}, "-1": {"nearest_atoms_Å": {"F": [2.29, 2.4, 2.44, 2.44], "O": [2.44, 2.44, 2.45, 2.57]}, "guest_off_its_site_Å": 0.24, "largest_move_of_a_host_atom_Å": 0.12, "the_cell's_moment_μB": 1, "moment_on_the_guest_μB": 0.0, "highest_filled_orbital": {"eV": 0.09, "percent_on_the_guest": 0}, "lowest_empty_orbital": {"eV": 0.82, "percent_on_the_guest": 0}}, "-2": {"no_atom_moved_in_this_functional": true, "nearest_atoms_Å": {"O": [2.42, 2.43, 2.43, 2.48], "F": [2.47, 2.5, 2.52, 2.53]}, "guest_off_its_site_Å": 0.07, "largest_move_of_a_host_atom_Å": 0.16, "the_cell's_moment_μB": 0, "highest_filled_orbital": {"eV": 0.36, "percent_on_the_guest": 0}, "lowest_empty_orbital": {"eV": 5.68, "percent_on_the_guest": 0}}}}, "HSE06": {"moments_and_shares": "Hirshfeld's and Voronoi's, in our DFT code", "nearest_atoms_of_the_replaced_atom_Å": {"O": [2.26, 2.26, 2.26, 2.26], "F": [2.43, 2.43, 2.43, 2.43]}, "by_charge": {"+2": {"is_settled": false, "nearest_atoms_Å": {"F": [2.14, 2.2, 2.31, 2.7], "O": [2.25, 2.32, 2.33, 2.63]}, "guest_off_its_site_Å": 0.59, "largest_move_of_a_host_atom_Å": 0.79, "the_cell's_moment_μB": 2, "moment_on_the_guest_μB": 0.01, "highest_filled_orbital": {"eV": 0.04, "percent_on_the_guest": 1}, "lowest_empty_orbital": {"eV": 2.04, "percent_on_the_guest": 1}}, "+1": {"nearest_atoms_Å": {"F": [2.18, 2.19, 2.54, 2.57], "O": [2.23, 2.34, 2.43, 2.47]}, "guest_off_its_site_Å": 0.51, "largest_move_of_a_host_atom_Å": 0.85, "the_cell's_moment_μB": 1, "moment_on_the_guest_μB": 0.0, "highest_filled_orbital": {"eV": 0.01, "percent_on_the_guest": 0}, "lowest_empty_orbital": {"eV": 2.8, "percent_on_the_guest": 0}}, "0": {"nearest_atoms_Å": {"O": [2.13, 2.39, 2.43, 2.66], "F": [2.2, 2.21, 2.58, 2.61]}, "guest_off_its_site_Å": 0.47, "largest_move_of_a_host_atom_Å": 1.27, "the_cell's_moment_μB": 0, "highest_filled_orbital": {"eV": 0.79, "percent_on_the_guest": 0}, "lowest_empty_orbital": {"eV": 6.78, "percent_on_the_guest": 0}}, "-2": {"no_atom_moved_in_this_functional": true, "nearest_atoms_Å": {"O": [2.42, 2.42, 2.43, 2.46], "F": [2.48, 2.5, 2.52, 2.53]}, "guest_off_its_site_Å": 0.07, "largest_move_of_a_host_atom_Å": 0.16, "the_cell's_moment_μB": 0, "highest_filled_orbital": {"eV": 0.37, "percent_on_the_guest": 1}, "lowest_empty_orbital": {"eV": 6.81, "percent_on_the_guest": 0}}}}, "DD-RSH-CAM": {"moments_and_shares": "Hirshfeld's and Voronoi's, in our DFT code", "nearest_atoms_of_the_replaced_atom_Å": {"O": [2.26, 2.26, 2.26, 2.26], "F": [2.43, 2.43, 2.43, 2.43]}, "by_charge": {"+2": {"is_settled": false, "nearest_atoms_Å": {"F": [2.15, 2.21, 2.31, 2.73], "O": [2.26, 2.33, 2.34, 2.66]}, "guest_off_its_site_Å": 0.6, "largest_move_of_a_host_atom_Å": 0.79, "the_cell's_moment_μB": 2, "moment_on_the_guest_μB": 0.01, "highest_filled_orbital": {"eV": -0.03, "percent_on_the_guest": 0}, "lowest_empty_orbital": {"eV": 4.88, "percent_on_the_guest": 2}}, "+1": {"nearest_atoms_Å": {"F": [2.16, 2.18, 2.58, 2.61], "O": [2.22, 2.35, 2.45, 2.5]}, "guest_off_its_site_Å": 0.51, "largest_move_of_a_host_atom_Å": 0.88, "the_cell's_moment_μB": 1, "moment_on_the_guest_μB": 0.0, "highest_filled_orbital": {"eV": 0.0, "percent_on_the_guest": 0}, "lowest_empty_orbital": {"eV": 5.52, "percent_on_the_guest": 0}}, "0": {"nearest_atoms_Å": {"O": [2.14, 2.41, 2.46, 2.66], "F": [2.2, 2.24, 2.65, 2.66]}, "guest_off_its_site_Å": 0.47, "largest_move_of_a_host_atom_Å": 1.29, "the_cell's_moment_μB": 0, "highest_filled_orbital": {"eV": 0.68, "percent_on_the_guest": 0}, "lowest_empty_orbital": {"eV": 8.69, "percent_on_the_guest": 0}}, "-2": {"nearest_atoms_Å": {"O": [2.45, 2.45, 2.45, 2.48], "F": [2.49, 2.51, 2.54, 2.54]}, "guest_off_its_site_Å": 0.07, "largest_move_of_a_host_atom_Å": 0.18, "the_cell's_moment_μB": 0, "highest_filled_orbital": {"eV": 0.26, "percent_on_the_guest": 1}, "lowest_empty_orbital": {"eV": 8.7, "percent_on_the_guest": 0}}}}}, "structure": {"host": {"relaxed_in": "r²SCAN", "relaxed_by": "our DFT code", "cell": {"a": 3.796, "c": 18.899}, "sites": [["Y", "6c", 0, 0, 0.2415], ["O", "6c", 0, 0, 0.1213], ["F", "6c", 0, 0, 0.3695]], "starting_structure": "a measured one from the Crystallography Open Database"}, "defect_in_r²SCAN": {"supercell_vectors_Å": [[7.592, -6.575, 0.0], [-7.592, -2.192, 6.3], [-1.898, -7.671, -6.3]], "the_16_nearest_atoms_from_the_guest_by_charge_Å": {"+2, not settled": [["F", -0.22, 0.18, 2.07], ["F", 1.8, -0.99, 0.61], ["O", -0.52, 0.38, -2.17], ["O", -1.49, 0.94, -1.48], ["O", 1.68, 1.27, -1.18], ["O", -0.23, -2.12, -1.17], ["F", -2.22, -0.88, 0.5], ["F", -0.33, 2.43, 0.51], ["Y", 1.68, -0.88, 2.93], ["Y", 1.68, -3.09, -0.56], ["Y", 3.55, 0.2, -0.54], ["Y", -2.09, -0.92, 2.89], ["Y", -0.29, 2.34, 2.92], ["Y", -2.16, -3.09, -0.53], ["Y", 1.6, 3.44, -0.54], ["O", -0.18, -2.06, 3.44]], "+1": [["F", -0.23, 0.16, 2.14], ["F", 1.78, -1.01, 0.73], ["O", -1.52, 0.89, -1.36], ["O", -0.61, 0.35, -2.22], ["O", 1.76, 1.29, -1.01], ["O", -0.24, -2.22, -1.02], ["F", -2.25, -0.94, 0.66], ["F", -0.32, 2.44, 0.67], ["Y", 1.66, -3.12, -0.43], ["Y", 3.54, 0.19, -0.4], ["Y", 1.66, -0.91, 3.05], ["Y", 1.63, 3.4, -0.39], ["Y", -2.09, -0.95, 3.02], ["Y", -2.14, -3.12, -0.39], ["Y", -0.28, 2.31, 3.05], ["Y", 1.76, 1.34, -3.18]], "0": [["F", -0.21, 0.14, 2.19], ["O", -1.55, 0.9, -1.28], ["F", 1.8, -1.04, 0.78], ["O", -0.55, 0.31, -2.26], ["O", 1.84, 1.3, -0.89], ["O", -0.2, -2.26, -0.91], ["F", -2.24, -0.99, 0.76], ["F", -0.24, 2.45, 0.78], ["Y", 1.7, -3.15, -0.35], ["Y", 3.59, 0.14, -0.33], ["Y", 1.68, -0.93, 3.1], ["Y", 1.71, 1.29, -3.05], ["Y", -0.27, -2.11, -3.07], ["Y", -2.11, -3.15, -0.32], ["Y", 1.68, 3.4, -0.3], ["Y", -2.09, -0.97, 3.09]], "-1": [["F", -0.01, 0.01, 2.29], ["F", 1.95, -1.13, 0.83], ["F", -1.99, -1.13, 0.84], ["O", 1.97, 1.15, -0.86], ["F", -0.01, 2.29, 0.85], ["O", -1.98, 1.14, -0.86], ["O", -0.01, -2.29, -0.86], ["O", -0.01, 0.0, -2.57], ["Y", 1.86, 3.27, -0.24], ["Y", 3.76, 0.0, -0.25], ["Y", 1.9, -3.25, -0.24], ["Y", -1.9, -3.25, -0.25], ["Y", -1.88, 3.27, -0.24], ["Y", -3.77, 0.0, -0.24], ["Y", 1.95, 1.14, -3.04], ["Y", -1.96, 1.13, -3.05]], "-2": [["O", -2.02, 1.17, -0.64], ["O", 2.02, 1.17, -0.65], ["O", -0.01, -2.34, -0.66], ["F", -0.01, 0.01, 2.47], ["O", 0.0, -0.01, -2.48], ["F", 1.98, -1.14, 1.02], ["F", -2.0, -1.15, 1.03], ["F", 0.0, 2.3, 1.04], ["Y", -1.87, 1.08, -2.84], ["Y", 1.87, 1.08, -2.85], ["Y", 0.0, -2.16, -2.86], ["Y", 1.88, -3.25, -0.07], ["Y", 1.88, 3.26, -0.06], ["Y", -1.88, -3.26, -0.08], ["Y", 3.76, 0.0, -0.08], ["Y", -3.77, 0.01, -0.06]]}}}, "notes": {"on all the methods": ["Charges from +2 to −2 were calculated, in a supercell of 66 atoms whose images lie 10.0 Å apart. There, at one mean-value k-point, away from Γ, VASP relaxed 74 defect structures with PBEsol, and then, with r²SCAN, the best at each charge that the defect held. A relaxation stops, often at its first step in the second functional, once it is predicted to gain under 4 meV more in the first or 8 meV in the second (16 after its first step), and that gain is counted. One that runs out of steps may have up to 50 meV left. The size correction (after Kumagai and Oba) uses a static permittivity of 11.8 to 12.6 by axis. Of the structures in PBEsol, 44 began from random distortions, at charges of +2, +1, 0, −1 and −2, and twelve of these came to no usable end. Where PBEsol left other forms near the best there, the lowest few were relaxed in r²SCAN too. That stage found no clearly lower state that is counted.", "This Na has no valence electron left to give once the defect's charge is −2, so at 0 the further holes are on the host's atoms.", "Only the nearest neighbours are listed, so longer bonds may be left out.", "Every value leaves out spin–orbit coupling, which in r²SCAN hardly changes the host's gap.", "The host was relaxed with its symmetry kept. On a coarser k-mesh that both codes took, VASP's gap with the supercell's PAW files differs from our DFT code's in HSE06 by −0.002 eV (+0.0%), and in DD-RSH-CAM by +0.013 eV (+0.2%).", "DD-RSH-CAM's share of exact exchange comes from the electronic permittivity in r²SCAN, and wasn't made self-consistent. Fitted to the screening in the random-phase approximation on r²SCAN's bands, its inverse range is 1.47 Å⁻¹.", "The search can still miss a lower structure. In 91 settled defects of a random sample, twelve further random starting structures at each charge that they held lowered the least energy at some Fermi level by over 0.1 eV in 11, in r²SCAN's first supercell. The median of those falls was 0.4 eV (17% of the gap), and the largest 1.9 eV. Counting unstable charges too, 27 of 424 states fell by over 0.1 eV. This record's values include no such further random structures.", "To scale any error here, 0.1 eV is 1.5% of this crystal's gap in HSE06. The tests and other runs of ours that the methods' notes cite mostly used earlier builds of the programs."], "on r²SCAN": ["Aligned by the mean electrostatic potential, HSE06's valence-band top lies 0.74 eV below r²SCAN's, and its conduction-band bottom 0.39 eV above r²SCAN's, whose gap is 5.50 eV with the supercell's settings. Unless it is said below, a deep level stays put while those edges move, so its depth changes by that edge's shift.", "With r²SCAN, VASP also relaxed the states that are stable or nearly so in a larger supercell, of 132 atoms whose images lie 12.8 Å apart, and corrected them likewise. That changed their energies by +0.10 eV at +2, +0.09 eV at +1, +0.05 eV at 0, +0.03 eV at −1 and +0.06 eV at −2. The results include those changes, while the structures and the relaxation that follows a capture are the first cell's. Any other charge takes the change of the nearest one that was repeated. Counting from the valence-band top, the first cell alone gave (+2/+1) at 0.59 eV; (+1/0) at 1.45 eV; (0/−1) at 1.62 eV; (−1/−2) at 1.67 eV. Not all of that is settled.", "At a charge of −2, it has 4 O at 2.42 to 2.48 Å and 4 F at 2.47 to 2.53 Å, where Y had 4 O at 2.26 Å and 4 F at 2.43 Å. At a charge of −1, with one unpaired electron and 64% of the atoms' spin on one O, it has 4 F at 2.29 to 2.44 Å and 4 O at 2.44 to 2.57 Å, where Y had 4 O at 2.26 Å and 4 F at 2.43 Å. At a charge of 0, it has 4 O at 2.21 to 2.45 Å and 4 F at 2.21 to 2.58 Å, where Y had 4 O at 2.26 Å and 4 F at 2.43 Å, and lies 0.4 Å off the site, and one O atom has moved 0.7 Å towards the defect's site, and two O have formed a bond of 1.53 Å. At a charge of +1, with one unpaired electron and 85% of the atoms' spin on two O, it has 4 F at 2.16 to 2.55 Å and 4 O at 2.23 to 2.45 Å, where Y had 4 O at 2.26 Å and 4 F at 2.43 Å, and lies 0.5 Å off the site, and one O atom has moved 0.8 Å towards the defect's site, and two O have formed a bond of 1.37 Å. At a charge of +2, with two unpaired electrons and 65% of the atoms' spin on two O, it has 4 F at 2.09 to 2.51 Å and 4 O at 2.26 to 2.43 Å, where Y had 4 O at 2.26 Å and 4 F at 2.43 Å, and lies 0.6 Å off the site, and 2 O atoms have moved 0.7 to 0.8 Å towards the defect's site, and two O have formed a bond of 1.30 Å.", "At a charge of −1 the defect can capture an electron from the conduction-band bottom, which frees 4.93 eV. The atoms then move, by 2.3 amu^½ Å in mass-weighted distance, and give 1.17 eV to phonons, so the emission peaks at 3.76 eV. Of that relaxation, 0.42 eV is the correction for the cell's size, mostly for the ions' polarisation beyond it. The motion and its forces are only those within the cell. By the forces that set off that motion, the phonons' mean energy is 47 meV, and so the Huang–Rhys factor is 25. That makes the band 0.55 eV wide at half its height in the cold, and 0.65 eV at 300 K. The two states' parabolas cross 3.0 eV up, which is the classical barrier to capture without light. Any error in HSE06's gap passes into these energies. Stiff modes rule the phonons' mean energy, so the Huang–Rhys factor is a lower bound. The electron is taken from its band's edge, though by this method it first traps itself in this crystal, by perhaps 0.66 eV, which would lower the zero-phonon line by as much. In our tests of an earlier version of this method in GaN, emission peaks were 0.15 to 0.9 eV too low, or 4 to 26% of its gap.", "At a charge of +2 the last hole lies on the host, is repelled by the defect, and is bound by less than the valence-band top moves from r²SCAN to HSE06, so that charge isn't counted. Whether a charge more positive than +1 is stable isn't known, since that turns on an energy that this method can't give.", "These numbers aren't settled, and are only for information. With the Fermi level at the valence-band top, the formation energy came out at 1.68 eV at a charge of +2. Counted from the valence-band top, the runs put the level (+2/+1) at 0.57 eV.", "F₂ and O₂ are taken as no richer than at 1000 K and 1 bar, and all else is at 0 K. With the Fermi level less than 3.15 eV below the conduction-band bottom its energy is below zero, so it would form until it had pushed the Fermi level back.", "The charges 0 and −1 are stable by 0.09 eV at most, which is within this method's error, so they may not all be stable. HSE06 often makes so wide a gap too narrow, by a few tenths of an eV or, in the widest, by over 2 eV, so levels may lie further from one edge or both than is given, and one just inside the true gap may be missed. The edges' error also passes into the formation energies of charged states, and of those with a shallow or localised carrier.", "The chemical potentials rest on energies at 0 K in r²SCAN, by our DFT code, of the elements, the host and any competing phases, each relaxed within its symmetry and searched for lower magnetic states in small cells. Those phases were picked from lists of known and predicted crystals by earlier calculations and learned potentials' estimates, so one may have been missed. Unmeasured cells that seem to be only the host with a little of the guest weren't counted.", "The formation energy depends only on the difference between the two chemical potentials, and other pairs may give the same.", "Between the charges +2 and +1 this Na's Bader charge changes by only 0.01 e, so the carriers that make that difference probably lie mostly on the host's atoms.", "Between the charges +1 and 0 this Na's Bader charge changes by only 0.01 e, so the carriers that make that difference probably lie mostly on the host's atoms.", "Between the charges 0 and −1 this Na's Bader charge changes by only 0.01 e, so the carriers that make that difference probably lie mostly on the host's atoms.", "Between the charges −1 and −2 this Na's Bader charge changes by only 0.01 e, so the carriers that make that difference probably lie mostly on the host's atoms."], "on HSE06": ["Our DFT code then relaxed the perfect cell and seven of the defect's structures in HSE06, on the same lattice. The perfect cell's atoms moved by up to 0.01 Å, which gained 0.02 eV, and the defect's structures were given the same moves beforehand. The valence-band top and the gap of 6.64 eV are HSE06's by our DFT code for the crystal's own cell, whose atoms were relaxed likewise, but on a k-mesh and with its symmetry kept. That hardly changed the gap.", "A charge of +2 isn't counted, since in r²SCAN the last carrier at +2 lies on the host, and is repelled by the defect.", "At each structure's end our DFT code searched for a lower electronic state, with the net spin free. The atoms were held in that search, so it can miss a state that is lower only once they have moved. For the states that count it found none more than 0.03 eV lower.", "At a charge of +2 the defect was also relaxed from the structure and spin that it has in DD-RSH-CAM, which gave the state that counts, whose gain on relaxing is from there. At a charge of 0 the defect was also relaxed from the structure and spin that it has in DD-RSH-CAM, which gave the state that counts, whose gain on relaxing is from there.", "With r²SCAN, VASP also relaxed the states that are stable or nearly so in a larger supercell, of 132 atoms whose images lie 12.8 Å apart, and corrected them likewise. That changed their energies by +0.10 eV at +2, +0.09 eV at +1, +0.05 eV at 0, +0.03 eV at −1 and +0.06 eV at −2. HSE06 wasn't run in that cell, and its energies at those charges are given the same changes. Any other charge takes the change of the nearest one that was repeated.", "As the Fermi level rises through the gap, the defect's charge seems to go from +2 to +1, then 0, then −2. (+2/+1) isn't settled, and came out 0.50 eV above the valence-band top and 6.14 eV below the conduction-band bottom. (+1/0) lies 1.53 eV above the valence-band top and 5.11 eV below the conduction-band bottom. (0/−2) lies 1.86 eV above the valence-band top and 4.78 eV below the conduction-band bottom. It takes more than one electron at once (negative U), and there the charge −1 lies 0.17 eV higher.", "Counting from the valence-band top, the study from r²SCAN's energies, in the same gap, has (+2/+1) at 0.57 eV; (+1/0) at 1.42 eV; (0/−1) at 1.60 eV; (−1/−2) at 1.71 eV. Not all of that study's levels are settled.", "At a charge of −2, it has 4 O at 2.42 to 2.46 Å and 4 F at 2.48 to 2.53 Å, where Y had 4 O at 2.26 Å and 4 F at 2.43 Å. At a charge of 0, it has 3 O at 2.13 to 2.43 Å and 4 F at 2.20 to 2.61 Å, where Y had 4 O at 2.26 Å and 4 F at 2.43 Å (of which 1 O is now 2.66 Å away), and lies 0.5 Å off the site, and one O atom has moved 1.3 Å off its site, and two O have formed a bond of 1.46 Å. At a charge of +1, with one unpaired electron and 92% of the atoms' spin on two O, it has 4 F at 2.18 to 2.57 Å and 4 O at 2.23 to 2.47 Å, where Y had 4 O at 2.26 Å and 4 F at 2.43 Å, and lies 0.5 Å off the site, and one O atom has moved 0.9 Å towards the defect's site, and two O have formed a bond of 1.31 Å. At a charge of +2, with two unpaired electrons and 88% of the atoms' spin on three O, it has 3 F at 2.14 to 2.31 Å and 4 O at 2.25 to 2.63 Å, where Y had 4 O at 2.26 Å and 4 F at 2.43 Å (of which 1 F is now 2.70 Å away), and lies 0.6 Å off the site, and 2 O atoms have moved 0.7 to 0.8 Å towards the defect's site, and two O have formed a bond of 1.31 Å.", "The defect's own relaxation in HSE06 gained 0.03 eV at +2, 0.08 eV at +1, 0.03 eV at 0, 0.04 eV at −1 and 0.00 eV at −2.", "The following capture's numbers are only for information, and aren't settled, since one of its two states isn't counted as stable. At a charge of 0 the defect can capture an electron from the conduction-band bottom, which frees 4.61 eV. Its luminescence isn't settled, since with the atoms held the charge of −1 didn't stay on the defect, so these numbers are only for information. The atoms then move, by 8.5 amu^½ Å in mass-weighted distance, and give 4.93 eV to phonons, which is more than that, so it gives off no light. Of that relaxation, 0.34 eV is the correction for the cell's size, mostly for the ions' polarisation beyond it. The motion and its forces are only those within the cell. Any error in HSE06's gap passes into these energies. So this capture's relaxation may include a step from one well to another, which one pair of parabolas doesn't describe, and no phonon energy, Huang–Rhys factor, barrier or width is given. This capture is at the level (0/−1), 2.03 eV above the valence-band top and 4.61 eV below the conduction-band bottom. That isn't among the levels above, since the state at a charge of −1 misses being stable by 0.17 eV where it comes nearest. In that state, with one unpaired electron and 81% of the atoms' spin on one O, it has 4 F at 2.30 to 2.45 Å and 4 O at 2.45 to 2.58 Å, where Y had 4 O at 2.26 Å and 4 F at 2.43 Å.", "HSE06 often makes so wide a gap too narrow, by a few tenths of an eV or, in the widest, by over 2 eV, so levels may lie further from one edge or both than is given, and one just inside the true gap may be missed.", "The search can miss holes that are trapped on separate anions, and the hybrid was given a further start for them only where its notes say so, on one choice of atoms. So a state with several holes may lie lower than any here, by some tenths of an eV or more, which would move or add levels on the valence band's side."], "on DD-RSH-CAM": ["Our DFT code then relaxed the perfect cell and seven of the defect's structures in DD-RSH-CAM, on the same lattice. The perfect cell's atoms moved by up to 0.01 Å, which gained 0.02 eV, and the defect's structures were given the same moves beforehand. The valence-band top and the gap of 8.52 eV are DD-RSH-CAM's by our DFT code for the crystal's own cell, whose atoms were relaxed likewise, but on a k-mesh and with its symmetry kept. That hardly changed the gap. DD-RSH-CAM's share of exact exchange falls from 100% at short range to 31% at long range, which is the inverse of the crystal's electronic permittivity, and is half way between at 0.3 Å.", "A charge of +2 isn't counted, since in r²SCAN the last carrier at +2 lies on the host, and is repelled by the defect.", "At each structure's end our DFT code searched for a lower electronic state, with the net spin free. The atoms were held in that search, so it can miss a state that is lower only once they have moved. For the states that count it found none more than 0.03 eV lower.", "At a charge of +2 the defect was also relaxed from the structure and spin that it has in HSE06, which gave no clearly lower state that it holds tightly. At a charge of 0 the defect was also relaxed from the structure and spin that it has in HSE06, which gave no clearly lower state that it holds tightly.", "With r²SCAN, VASP also relaxed the states that are stable or nearly so in a larger supercell, of 132 atoms whose images lie 12.8 Å apart, and corrected them likewise. That changed their energies by +0.10 eV at +2, +0.09 eV at +1, +0.05 eV at 0, +0.03 eV at −1 and +0.06 eV at −2. DD-RSH-CAM wasn't run in that cell, and its energies at those charges are given the same changes. Any other charge takes the change of the nearest one that was repeated.", "As the Fermi level rises through the gap, the defect's charge seems to go from +2 to +1, then 0, then −2. (+2/+1) isn't settled, and came out 1.99 eV above the valence-band top and 6.53 eV below the conduction-band bottom. (+1/0) lies 2.87 eV above the valence-band top and 5.65 eV below the conduction-band bottom. (0/−2) lies 3.12 eV above the valence-band top and 5.40 eV below the conduction-band bottom. It takes more than one electron at once, but there the charge −1 lies 0.01 eV higher, so near that a negative U isn't shown.", "Counting from the valence-band top, the study from r²SCAN's energies, in HSE06's gap of 6.6 eV, has (+2/+1) at 0.57 eV; (+1/0) at 1.42 eV; (0/−1) at 1.60 eV; (−1/−2) at 1.71 eV. That puts (+2/+1) 6.07 eV, (+1/0) 5.22 eV, (0/−1) 5.04 eV and (−1/−2) 4.93 eV below HSE06's conduction-band bottom. Not all of that study's levels are settled.", "At a charge of −2, it has 4 O at 2.45 to 2.48 Å and 4 F at 2.49 to 2.54 Å, where Y had 4 O at 2.26 Å and 4 F at 2.43 Å. At a charge of 0, it has 3 O at 2.14 to 2.46 Å and 2 F at 2.20 to 2.24 Å, where Y had 4 O at 2.26 Å and 4 F at 2.43 Å (of which 1 O is now 2.66 Å away and 2 F are now 2.66 Å away), and lies 0.5 Å off the site, and one O atom has moved 1.3 Å off its site, and two O have formed a bond of 1.45 Å. At a charge of +1, with one unpaired electron and 95% of the atoms' spin on two O, it has 4 F at 2.16 to 2.61 Å and 4 O at 2.22 to 2.50 Å, where Y had 4 O at 2.26 Å and 4 F at 2.43 Å, and lies 0.5 Å off the site, and one O atom has moved 0.9 Å towards the defect's site, and two O have formed a bond of 1.29 Å. At a charge of +2, with two unpaired electrons and 92% of the atoms' spin on three O, it has 3 F at 2.15 to 2.31 Å and 4 O at 2.26 to 2.66 Å, where Y had 4 O at 2.26 Å and 4 F at 2.43 Å (of which 1 F is now 2.73 Å away), and lies 0.6 Å off the site, and 2 O atoms have moved 0.7 to 0.8 Å towards the defect's site, and two O have formed a bond of 1.29 Å.", "The defect's own relaxation in DD-RSH-CAM gained 0.85 eV at +2, 0.20 eV at +1, 0.21 eV at 0, 0.12 eV at −1 and 0.02 eV at −2.", "The following capture's numbers are only for information, and aren't settled, since one of its two states isn't counted as stable. At a charge of 0 the defect can capture an electron from the conduction-band bottom, which frees 5.39 eV. Its luminescence isn't settled, since with the atoms held the charge of −1 didn't stay on the defect, so these numbers are only for information. The atoms then move, by 8.7 amu^½ Å in mass-weighted distance, and give 5.28 eV to phonons, so the emission peaks at 0.11 eV. Of that relaxation, 0.31 eV is the correction for the cell's size, mostly for the ions' polarisation beyond it. The motion and its forces are only those within the cell. Any error in DD-RSH-CAM's gap passes into these energies. So this capture's relaxation may include a step from one well to another, which one pair of parabolas doesn't describe, and no phonon energy, Huang–Rhys factor, barrier or width is given. This capture is at the level (0/−1), 3.14 eV above the valence-band top and 5.39 eV below the conduction-band bottom. That isn't among the levels above, since the state at a charge of −1 misses being stable by 0.01 eV where it comes nearest. In that state, with one unpaired electron and 88% of the atoms' spin on one O, it has 4 F at 2.31 to 2.46 Å and 4 O at 2.49 to 2.63 Å, where Y had 4 O at 2.26 Å and 4 F at 2.43 Å, and lies 0.3 Å off the site.", "In our tests on oxides of Zn, Cd or main-group metals, DD-RSH-CAM's gap was usually wider than the measured one, in nine of them by 0.7 eV on average. So this gap may be too wide, and levels may lie nearer one edge or both than is given.", "The search can miss holes that are trapped on separate anions, and the hybrid was given a further start for them only where its notes say so, on one choice of atoms. So a state with several holes may lie lower than any here, by some tenths of an eV or more, which would move or add levels on the valence band's side."]}, "run_times": ["HSE06 single point, with a search for lower states, in our DFT code, 2 runs (66 atoms): 251 to 394 s each on 8 vCPUs (AMD EPYC).", "HSE06 relaxation, with a search for lower states, in our DFT code, 8 runs (66 atoms): 174 to 2,443 s each on 8 vCPUs (AMD EPYC, Intel Xeon).", "HSE06 band edges of the host in our DFT code (6 atoms): 12 s on 16 vCPUs (AMD EPYC).", "HSE06 relaxation of the host's own cell in our DFT code (6 atoms): 43 s on 8 vCPUs (AMD EPYC).", "HSE06 band edges of the host in our DFT code (6 atoms): 22 s on 8 vCPUs (AMD EPYC).", "DD-RSH-CAM single point, with a search for lower states, in our DFT code, 2 runs (66 atoms): 415 to 940 s each on 8 vCPUs (AMD EPYC).", "DD-RSH-CAM relaxation, with a search for lower states, in our DFT code, 9 runs (66 atoms): 368 to 4,558 s each on 8 vCPUs (AMD EPYC, Intel Xeon).", "DD-RSH-CAM band edges of the host in our DFT code (6 atoms): 27 s on 16 vCPUs (AMD EPYC).", "DD-RSH-CAM relaxation of the host's own cell in our DFT code (6 atoms): 59 s on 8 vCPUs (AMD EPYC).", "DD-RSH-CAM band edges of the host in our DFT code (6 atoms): 104 s on 8 vCPUs (Intel Xeon).", "HSE06 single point of a reference in our DFT code, 2 runs (1 to 2 atoms): 18 to 32 s each on 8 vCPUs (AMD EPYC).", "r²SCAN single point, with a search for lower states, in our DFT code, 6 runs (66 atoms): 31 to 450 s each on 8 vCPUs (AMD EPYC, Intel Xeon).", "r²SCAN single point of a reference in our DFT code, 2 runs (1 to 2 atoms): 3 to 7 s each on 8 vCPUs (AMD EPYC).", "G₀W₀ of the host in our DFT code (6 atoms): 42 s on 16 vCPUs (AMD EPYC).", "G₀W₀ of a doped supercell in our DFT code, 2 runs (66 atoms): 50 to 58 s each on 16 vCPUs (AMD EPYC)."]}